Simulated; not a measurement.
{"fragment": "CCH2CHC", "formula": "C4H3", "face": "Ir(111)", "about": "Part of a network of reactions for the thermal atomic layer deposition of Ir on itself. The slab was cut from the crystal at rev-vdW-DF2's lattice (a = 3.859 Å), and is 11.1 Å thick, with its lowest 67% of atoms held. In rev-vdW-DF2's tests of this slab with Cl, CO and an adatom, a finer k-mesh than the energies' moved an energy of adsorption by up to 0.02 eV (1.0%), a wider cell (where the site was the same) by 0.05 eV (2.3%), and more held layers by 0.06 eV (2.9%), where the percentages are of those energies' mean size.", "method": "Plane-wave PAW DFT. rev-vdW-DF2 made the structures and vibrations, from starts that learned potentials proposed, and r²SCAN+rVV10, optB88-vdW and RPBE are single points on those structures. optB88-vdW is close kin to rev-vdW-DF2, so their agreement shows little, and RPBE has no dispersion, so it binds large fragments too weakly. A star marks what is adsorbed. Each fragment is alone in its cell on a clean face, where a film that grows is crowded and rough. Energies are electronic, with no zero-point energy unless they say so. The slab is Ir96, with its lowest 64 atoms held, in a cell of 1.03 nm² by 27.5 Å, with a dipole correction. Its k-mesh is 2×2 shifted for structures and 3×3 shifted for energies, which are extrapolated from a Gaussian smearing of 0.2 eV. Each energy had a search for lower electronic states. rev-vdW-DF2's also tested for a magnet, and the other methods have spin only where it found one. Free molecules and solids were relaxed in rev-vdW-DF2 too, in cells and meshes of their own, and each method has one cutoff for them and the slab. Atoms count as bonded within 1.22 times the sum of their covalent radii plus 0.1 Å, and hollows of different stacking aren't told apart. Wavenumbers are with the slab held still, so by the reduced mass the stretch of a bond to one of its atoms is too low, by up to about half where that atom is much the lighter.", "search": "The learned potential PET-MAD relaxed 112 starts, which were made by docking it at random sites. It then tried 64 changes to the lowest. Another learned potential relaxed 144 more starts. DFT relaxed 3 of the proposed structures.", "known_errors": ["Against 9 binding energies of H, O and small molecules on Ru, Rh and Ir, derived from measurements, the mean absolute error was 0.33 eV (29% of the mean size) in rev-vdW-DF2, 0.49 (43%) in r²SCAN+rVV10, 0.33 (29%) in optB88-vdW and 0.29 (25%) in RPBE. In rev-vdW-DF2, all of them were too strong. RPBE's error is mostly that of NH₃ and two alkanes, which it binds too weakly or not at all. In rev-vdW-DF2, 7 differences between them of over 0.2 eV (0.61 on average) were 25% off, and 100% had the right sign. So rev-vdW-DF2 missed our pass mark (0.2 eV and 25%, with differences under 50% off and 85% right in sign). Trends between faces are barely tested. No measured case had a halogen, a precursor or a large ligand, or was on Mo or a compound.", "A random 75 early fragments were searched again, about three times as hard and from another seed. In rev-vdW-DF2 that found a state over 0.1 eV lower (3% of a mean formation energy) in 6 of them, by at most 0.8 eV. The larger ones among them had had about 50 to 65 starts on PET-MAD, where later ones have 112."], "first_starts_that_became_something_else_on_PET-MAD": {"cyclo[CCH(C)CH2]*": 13, "CHCCHC* + H*": 6, "cyclo[CCCH2CH]*": 5, "CHCH2CC*": 2}, "formation_energy_eV": {"reaction": "4 CH4(g) → CCH2CHC* + 6.5 H2(g)", "rev-vdW-DF2": 3.4, "r²SCAN+rVV10": 3.69, "optB88-vdW": 3.59, "RPBE": 4.83, "range": "1.43 eV, 37% of their mean size (0.29 eV without RPBE)", "signs": "agree"}, "in_rev-vdW-DF2": {"bonded": "C to 3 Ir (×2); C to 1 Ir", "bonds_to_the_slab_Å": {"C1–Ir(s)": [1.99, 2.02, 2.14], "C2–Ir(s)": [2.23], "C7–Ir(s)": [1.98, 2.0, 2.12]}, "own_bonds_Å": {"C1–C2": 1.43, "C2–H3": 1.09, "C2–C4": 1.53, "C4–H5": 1.1, "C4–H6": 1.1, "C4–C7": 1.51}, "bader_charge_e": -0.54, "bader_charges_e": {"C1": -0.36, "C2": -0.06, "H3": 0.08, "C4": 0.07, "H5": 0.05, "H6": 0.05, "C7": -0.36}, "work_function_eV": {"clean": 5.75, "with_it": 5.01}, "d_band_centre_of_the_bonded_atoms_when_clean_eV": -2.13, "largest_move_of_a_slab_atom_Å": 0.13, "wavenumbers_cm-1": "185 260 318 413 422 494 504 549 613 825 880 949 1067 1106 1181 1199 1310 1394 2943 2996 3051", "poses_and_their_eV_above_it_on_the_structures_mesh": [["C to 3 Ir (×2); C to 1 Ir", 0.0], ["C to 3 Ir (×2); C to 1 Ir", 0.09], ["C to 3 Ir (×2); C to 1 Ir", 0.11]], "structure_Å": "C1 0.00 0.00 1.34; C2 -1.01 -0.46 2.23; H3 -1.62 0.29 2.75; C4 -1.17 -1.92 2.65; H5 -0.28 -2.35 3.15; H6 -2.04 -2.04 3.31; C7 -1.42 -2.52 1.29; Ir(s) 1.32 -0.84 0.10; Ir(s) -0.11 1.60 0.11; Ir(s) -1.56 -0.77 0.09; Ir(s) -2.89 -3.21 0.12; Ir(s) -0.05 -3.24 0.06"}, "run_times": ["a search for a fragment's poses with the learned potential PET-MAD (103 atoms): 649 s on 16 vCPUs (AMD EPYC).", "relaxations with a learned potential, and not DFT (103 atoms): 20 s on one shared H100.", "rev-vdW-DF2 relaxation of a slab, 4 runs (96 to 103 atoms): 58 to 192 s each on 16 vCPUs (AMD EPYC).", "rev-vdW-DF2 single point on a slab, with a search for lower electronic states, 3 runs (96 to 103 atoms): 30 to 748 s each on 16 vCPUs (AMD EPYC).", "r²SCAN+rVV10 single point on a slab, with a search for lower electronic states, 2 runs (96 to 103 atoms): 206 to 284 s each on 16 vCPUs (AMD EPYC).", "optB88-vdW single point on a slab, with a search for lower electronic states, 2 runs (96 to 103 atoms): 52 to 103 s each on 16 vCPUs (AMD EPYC).", "RPBE single point on a slab, with a search for lower electronic states, 2 runs (96 to 103 atoms): 39 to 73 s each on 16 vCPUs (AMD EPYC).", "rev-vdW-DF2 force constants of an adsorbate by finite differences in the DFT code, 2 runs (103 atoms): 584 to 711 s each on 16 vCPUs (AMD EPYC)."]}